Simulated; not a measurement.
{"formula": "Ti6PdGe", "space_group": "Pm-3", "property": "a calculation that gave no result", "of": {"calculation": "magnetocrystalline anisotropy", "settings": {"functional": "r2SCAN", "self-consistent": false}}, "method": {"name": "magnetocrystalline anisotropy, for the crystal as relaxed in r²SCAN", "program": "dft"}, "caution": "The crystal's structure or ground state is in some doubt; see the notes after the results.", "structure": {"cell": {"a": 5.038}, "sites": [["Ti", "6f", 0.2462, 0, 0.5], ["Pd", "1a", 0, 0, 0], ["Ge", "1b", 0.5, 0.5, 0.5]], "relaxed_in": "r²SCAN", "starting_structure": "a calculated one from the Alexandria database"}, "ground_state": {"method": "r²SCAN", "program": "dft", "energy_above_hull_meV_per_atom": 21, "magnetic_order": "ferromagnetic", "kind_of_order_is_decided_in_this_method": false}, "notes_on_the_results": {"notes": ["No orbital moments are given, since the spins' response to spin–orbit coupling could not be solved. By its cubic symmetry the crystal has no anisotropy of second order.", "The remaining notes are on the crystal's structure and ground state.", "The magnetic order is undecided, since the lowest states are too close to rank with confidence. DFT often gives a metal weak moments that the real one lacks, so this one's may not be real."]}, "run_times": {"this_calculation": ["r²SCAN single point with force-theorem magnetic anisotropy, stopped by an error (8 atoms, 432 k-points, spin-polarised): 21 s on 16 vCPUs (AMD EPYC)."]}}